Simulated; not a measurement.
{"formula": "Zr4SnSe8", "space_group": "R-3m", "property": "electric field gradients and quadrupole couplings", "method": {"name": "r²SCAN+rVV10", "program": "dft", "known_error": "In our tests on 74 crystals, 83 quadrupole couplings of various elements lay typically 10% from the measured ones, and within 25% four times in five, though small ones can be far off."}, "notes": ["The gradients are for atoms at rest. Vzz is the tensor's principal value of largest size. A coupling is the size of eQVzz/h, for the isotope's tabulated quadrupole moment Q (Stone, IAEA, INDC(NDS)-0833, 2021). A site's number counts its element's sites in the structure's order.", "Spin–orbit coupling is left out, which can move the gradients at and beside Sn. In our tests it moved some heavy elements' by next to nothing, and Bi's in Bi₂Se₃ by over half."], "caution": "Some of these results are doubtful; see the notes after them.", "values": {"sites": {"Zr1": {"Vzz_1e21_V_per_m2": -3.0, "asymmetry": 0.0, "Vzz_axis": "along c", "isotope": "91Zr", "quadrupole_coupling_size_MHz": 12.8, "highest_NQR_line_MHz": 3.83}, "Zr2": {"Vzz_1e21_V_per_m2": -3.72, "asymmetry": 0.32, "Vzz_axis": "at 35° to its shortest bond (to Se)", "isotope": "91Zr", "quadrupole_coupling_size_MHz": 15.8, "highest_NQR_line_MHz": 4.65}, "Sn": {"Vzz_1e21_V_per_m2": -0.91, "asymmetry": 0.0}, "Se1": {"Vzz_1e21_V_per_m2": null}, "Se2": {"Vzz_1e21_V_per_m2": 9.14, "asymmetry": 0.01}}}, "structure": {"cell": {"a": 7.516, "c": 21.001}, "sites": [["Zr", "3a", 0, 0, 0], ["Zr", "9e", 0.5, 0, 0], ["Sn", "3b", 0, 0, 0.5], ["Se", "6c", 0, 0, 0.2577], ["Se", "18h", 0.1649, 0.8351, 0.078]], "relaxed_in": "r²SCAN+rVV10", "starting_structure": "a calculated one from the Alexandria database"}, "ground_state": {"method": "r²SCAN+rVV10", "program": "dft", "energy_above_hull_meV_per_atom": 72, "magnetic_order": "none"}, "notes_on_the_results": {"notes": ["In 10²¹ V/m², Vzz comes out as +0.16 (asymmetry 0.00) at Se1. That isn't given as a value, since it changes much with the k-points.", "At Sn and Se2, a coarser mesh of k-points may change the gradient by up to a quarter, or by 0.04 × 10²¹ V/m² where it is small."]}, "run_times": {"this_property": ["r²SCAN+rVV10 single point with electric field gradients, 2 runs (13 atoms): 11 s (320 k-points) and 19 s (675 k-points) on 16 vCPUs."]}}